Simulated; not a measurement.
{"formula": "FeHC5O4", "space_group": "C2/m", "property": "magnetic ground state among collinear orders", "method": {"name": "r²SCAN", "program": "dft", "known_error": "On oxides and halides that come out as metals without a U in our tests, it told rightly whether a magnet has a net moment or is an antiferromagnet in 25 of 44, and gave moments to 32 of 38 that have no magnetic order. Its competing phases and elements may have used one too. Put on one zero, their energies agreed within 0.13 meV per atom in nine of ten, but about one magnetic run in fifty ended in another state."}, "notes": ["The moments are spins alone, and a site's is that within a sphere whose radius is about 0.4 of its atom's shortest bond.", "A label such as O1 counts that element's sites, in the structure's order.", "Without a U, r²SCAN can turn an insulating oxide or halide with moments into a metal.", "r²SCAN can give a metal moments that are too large, or that the real one lacks, and can choose the wrong order."], "caution": "Some of these results are doubtful; see the notes after them.", "structure": {"cell": {"a": 6.183, "b": 17.401, "c": 4.611, "beta": 116.25}, "sites": [["Fe", "4g", 0, 0.2092, 0], ["H", "4i", 0.1908, 0, 0.4371], ["C", "4i", 0.3288, 0, 0.6844], ["C", "8j", 0.0893, 0.4297, 0.1618], ["C", "8j", 0.2122, 0.3603, 0.3504], ["O", "8j", 0.201, 0.135, 0.347], ["O", "8j", 0.2384, 0.3004, 0.2065]], "relaxed_in": "r²SCAN", "starting_structure": "a measured one from the Crystallography Open Database"}, "values": {"magnetic_order": "ferromagnetic", "kind_of_order_is_decided_in_this_method": false, "net_moment_μB_per_formula_unit": 4.0, "magnetisation_T": 0.42, "site_moments_μB": {"Fe": 3.44, "O1": 0.05, "O2": 0.04}, "spin_polarisation_at_fermi_level_percent": -100, "whole_band_gap_of_the_insulating_spin_eV": 2.0, "list_of_orders": [{"order": "spins opposed in half of the Fe–Fe pairs at 3.39 Å, none at 4.58 Å and none at 7.38 Å", "energy_meV_per_magnetic_atom": -0.3}, {"order": "parallel spins", "energy_meV_per_magnetic_atom": 0}, {"order": "spins opposed in none of the Fe–Fe pairs at 3.39 Å, none at 4.58 Å and all at 7.38 Å", "energy_meV_per_magnetic_atom": 1.3}, {"order": "spins opposed in half of the Fe–Fe pairs at 3.39 Å, all at 4.58 Å and none at 7.38 Å", "energy_meV_per_magnetic_atom": 2.3}, {"order": "spins opposed in all of the Fe–Fe pairs at 3.39 Å, none at 4.58 Å and none at 7.38 Å", "energy_meV_per_magnetic_atom": 5.6}]}, "ground_state": {"method": "r²SCAN", "program": "dft", "energy_above_hull_meV_per_atom": 166}, "notes_on_the_results": {"notes": ["Opposed spins lay about as low or lower in the rougher runs, and that order may not have been relaxed in the structure by which parallel spins then gained, so the kind of order isn't decided.", "By their coarse meshes of k-points, the list's energies can be several meV off.", "The polarisation is averaged over about 0.1 eV, and is negative since it favours the minority spin.", "This is the lowest state found from 15 collinear starts. The list's distances and energies, per Fe, are from rougher runs with fewer k-points, on the structure to which parallel spins first relaxed. With the two compared states relaxed and with the full k-points, the best other state lies 5.2 meV per Fe higher. The list leaves out further states, from +2.3 up.", "Parallel spins gain 19.9 meV per Fe by a distortion that changes the crystal's symmetry, to which an opposed order led, and the comparison allows for that.", "A distortion to a lower symmetry strains the crystal by up to 0.2% and shifts atoms by up to 0.05 Å, which is averaged out in the structure that is given. Before that averaging, Fe has 6 O at 2.00 to 2.27 Å.", "It is a half-metal, with its gap in the majority spin."]}}